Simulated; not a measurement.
{"series": "A metal's adatom takes a ligand from the terrace and desorbs (the metal and its face: Rh on Rh(111); the element that it takes: Cl; its other ligands, which are O atoms: 0; the atoms of that element on the cell's terrace: 1)", "what_changes": "the atoms of that element that it already has", "about": "These values are gathered from the members' own records, and the series may have further members that aren't given here. A pair of members is compared in the methods that have both. The methods disagree on it if two put it in opposite orders, each by more than any stated margin, and it's otherwise too close to tell if one is within that margin. Signs are counted likewise. A percentage is null where the mean size is within the margin. Agreement between methods doesn't show that they're right.", "quantities": [{"quantity": "the barrier to the ligand's uptake, from the lowest earlier minimum, in eV", "methods_and_checks": ["Plane-wave PAW DFT on slabs in the DFT code, with no zero-point terms. A learned potential proposed the structures, r²SCAN+rVV10 converged them, and any other method is a single point on those. This sort of step hasn't been checked against measurements. In a related check of 14 measured bonds of H, O, Cl and I atoms to metals, r²SCAN+rVV10 overbound by a mean 12% (28% in the four with a halogen), where RPBE erred by 5%. The methods' agreement is therefore also counted without them. Each member's path starts from just one arrangement. So a difference of several tenths of an eV, or as much as a barrier itself, may only reflect the side from which the ligand comes, or a missed path."], "members": [{"member": "0", "note": "Its own record lists a doubt.", "r²SCAN+rVV10": 0.23, "rev-vdW-DF2": 0.21, "RPBE": 0.2}, {"member": "1", "note": "Its own record lists a doubt. Its saddle is very loose, or another motion's. The barrier's saddle is that of the approach across the terrace, with the new bond's atoms still 4.1 Å apart. The new bond forms over another saddle than the barrier's, which r²SCAN+rVV10 puts at +0.10 eV from the surface before the step.", "r²SCAN+rVV10": 0.16, "rev-vdW-DF2": 0.18, "RPBE": 0.19}, {"member": "2", "note": "Its own record lists a doubt. The barrier counts from before a move of 1.4 Å to the path's start, whose own saddle wasn't located. ", "r²SCAN+rVV10": 0.42, "rev-vdW-DF2": 0.37, "RPBE": 0.42}], "agreement": {"margin": 0.03, "rev-vdW-DF2 against r²SCAN+rVV10": {"on_each_member's_sign": {"agree": 3, "disagree": 0}, "on_each_pair's_order": {"agree": 2, "disagree": 0, "too_close_to_tell": 1}, "mean_difference": -0.0167, "mean_absolute_difference_as_percent_of_the_mean_size": 11.1, "mean_absolute_difference_in_changes_between_members_as_percent_of_their_mean_size": 26.9}, "RPBE against r²SCAN+rVV10": {"on_each_member's_sign": {"agree": 3, "disagree": 0}, "on_each_pair's_order": {"agree": 2, "disagree": 0, "too_close_to_tell": 1}, "mean_difference": 0.0, "mean_absolute_difference_as_percent_of_the_mean_size": 7.4, "mean_absolute_difference_in_changes_between_members_as_percent_of_their_mean_size": 23.1}}}, {"quantity": "the reaction energy of the ligand's uptake, to the lowest adsorbed product found, in eV", "methods_and_checks": ["Plane-wave PAW DFT on slabs in the DFT code, with no zero-point terms. A learned potential proposed the structures, r²SCAN+rVV10 converged them, and any other method is a single point on those. This sort of step hasn't been checked against measurements. In a related check of 14 measured bonds of H, O, Cl and I atoms to metals, r²SCAN+rVV10 overbound by a mean 12% (28% in the four with a halogen), where RPBE erred by 5%. The methods' agreement is therefore also counted without them."], "members": [{"member": "0", "note": "Its own record lists a doubt.", "r²SCAN+rVV10": 0.05, "rev-vdW-DF2": -0.02, "RPBE": -0.13}, {"member": "1", "note": "Its own record lists a doubt.", "r²SCAN+rVV10": -0.2, "RPBE": -0.29}, {"member": "2", "note": "Its own record lists a doubt.", "r²SCAN+rVV10": 0.32, "rev-vdW-DF2": 0.25, "RPBE": 0.29}]}, {"quantity": "the desorption energy of the lowest adsorbed product found, in eV", "methods_and_checks": ["Plane-wave PAW DFT on slabs in the DFT code, with no zero-point terms. A learned potential proposed the structures, r²SCAN+rVV10 converged them, and any other method is a single point on those. This sort of step hasn't been checked against measurements. In a related check of 14 measured bonds of H, O, Cl and I atoms to metals, r²SCAN+rVV10 overbound by a mean 12% (28% in the four with a halogen), where RPBE erred by 5%. The methods' agreement is therefore also counted without them."], "members": [{"member": "0", "note": "Its own record lists a doubt.", "r²SCAN+rVV10": 4.2, "rev-vdW-DF2": 4.36, "RPBE": 3.1}, {"member": "1", "note": "Its own record lists a doubt.", "r²SCAN+rVV10": 4.56, "rev-vdW-DF2": 4.36, "RPBE": 2.84}, {"member": "2", "note": "Its own record lists a doubt.", "r²SCAN+rVV10": 5.27, "rev-vdW-DF2": 4.9, "RPBE": 3.02}], "agreement": {"margin": 0.03, "all methods but RPBE": {"on_each_member's_sign": {"agree": 3, "disagree": 0}, "on_each_pair's_order": {"agree": 2, "disagree": 0, "too_close_to_tell": 1}}, "all methods": {"on_each_member's_sign": {"agree": 3, "disagree": 0}, "on_each_pair's_order": {"agree": 1, "disagree": 2}}, "rev-vdW-DF2 against r²SCAN+rVV10": {"on_each_member's_sign": {"agree": 3, "disagree": 0}, "on_each_pair's_order": {"agree": 2, "disagree": 0, "too_close_to_tell": 1}, "mean_difference": -0.137, "mean_absolute_difference_as_percent_of_the_mean_size": 5.2, "mean_absolute_difference_in_changes_between_members_as_percent_of_their_mean_size": 49.5}, "RPBE against r²SCAN+rVV10": {"on_each_member's_sign": {"agree": 3, "disagree": 0}, "on_each_pair's_order": {"agree": 1, "disagree": 2}, "mean_difference": -1.69, "mean_absolute_difference_as_percent_of_the_mean_size": 36.1, "mean_absolute_difference_in_changes_between_members_as_percent_of_their_mean_size": 107.5}}}, {"quantity": "the reaction energy, to the product in the gas, in eV", "methods_and_checks": ["Plane-wave PAW DFT on slabs in the DFT code, with no zero-point terms. A learned potential proposed the structures, r²SCAN+rVV10 converged them, and any other method is a single point on those. This sort of step hasn't been checked against measurements. In a related check of 14 measured bonds of H, O, Cl and I atoms to metals, r²SCAN+rVV10 overbound by a mean 12% (28% in the four with a halogen), where RPBE erred by 5%. The methods' agreement is therefore also counted without them."], "members": [{"member": "0", "note": "Its own record lists a doubt.", "r²SCAN+rVV10": 4.25, "rev-vdW-DF2": 4.34, "RPBE": 2.97}, {"member": "1", "note": "Its own record lists a doubt.", "r²SCAN+rVV10": 4.37, "rev-vdW-DF2": 4.19, "RPBE": 2.55}, {"member": "2", "note": "Its own record lists a doubt.", "r²SCAN+rVV10": 5.59, "rev-vdW-DF2": 5.16, "RPBE": 3.31}], "agreement": {"margin": 0.03, "all methods but RPBE": {"on_each_member's_sign": {"agree": 3, "disagree": 0}, "on_each_pair's_order": {"agree": 2, "disagree": 1}}, "all methods": {"on_each_member's_sign": {"agree": 3, "disagree": 0}, "on_each_pair's_order": {"agree": 2, "disagree": 1}}, "rev-vdW-DF2 against r²SCAN+rVV10": {"on_each_member's_sign": {"agree": 3, "disagree": 0}, "on_each_pair's_order": {"agree": 2, "disagree": 1}, "mean_difference": -0.173, "mean_absolute_difference_as_percent_of_the_mean_size": 4.9, "mean_absolute_difference_in_changes_between_members_as_percent_of_their_mean_size": 38.8}, "RPBE against r²SCAN+rVV10": {"on_each_member's_sign": {"agree": 3, "disagree": 0}, "on_each_pair's_order": {"agree": 2, "disagree": 1}, "mean_difference": -1.79, "mean_absolute_difference_as_percent_of_the_mean_size": 37.9, "mean_absolute_difference_in_changes_between_members_as_percent_of_their_mean_size": 74.6}}}]}